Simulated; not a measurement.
{"property": "migration barrier of a dopant or an impurity", "host": "In2O3", "host_structure": "bixbyite", "guest": "Zr", "defect": "interstitial Zr", "charge": 4, "unpaired_electrons": 0, "choice_of_charge": "A rough first look in r²SCAN tried the charges +4, +3 and +2, and set aside +3 and +2, for which it had no lowest form that held its carriers. This one was taken as the only one left. It needn't be the stable one at a given Fermi level.", "definition": "The highest point of the lowest path that was found on which the guest can travel without end in at least one direction, counted from the defect's lowest form (a form is a relaxed local minimum), at a fixed charge and spin. As for diffusion in equilibrium, the path needn't pass through that form, though a guest that starts there has to get out of it first. The guest may take a host atom's site while that atom stays beside it (within 3.3 Å for the lowest form, unless the path has a lower one, and about 4.7 Å on the way, or 0.3 Å more in the larger cell). It leaves out the energy to form the defect, and any trapping at others.", "method": "Plane-wave PAW DFT in our DFT code, on the host's r²SCAN lattice, with the supercell fixed and all atoms free. Forms were relaxed from many starts and joined by climbing-image elastic bands, in r²SCAN at 420 eV, in 80 sites with one mean-value k-point. The search then went on from its low forms and hops in 320 sites with one mean-value k-point. In all it took 182 relaxations and 130 bands in r²SCAN. r²SCAN's barrier is from single points on the deciding structures, at 520 eV with 2×2×2 k-points. HSE06's adds to each of those the change from r²SCAN to HSE06 in the 80-site cell, where both relaxed the forms and the bands. HSE06 had no search of its own. The barrier has no spin polarisation. Single points at 420 eV, with the searches' k-points, then tested the lowest form and the highest saddle against r²SCAN's triplet and, if that lay under 2.5 eV above, against a start with opposite spins. Warnings about magnetism can come from those. A charged cell has a uniform background, and no correction, which would nearly cancel in a barrier. There is no zero-point, thermal, spin–orbit or added dispersion term.", "known_errors": "Against measured barriers of interstitials, r²SCAN missed 13 in covalent semiconductors, mostly silicon, by 0.11 eV on average (at worst 0.75 too low); 5 of H, Li and He in TiO₂, SnO₂ and In₂O₃ by 0.42 eV on average (at worst 1.15 too low); and 10 loosely measured ones, most in nitrides, by 0.43 eV on average (at worst 1.15 too low). HSE06 did about as well. None was of a halogen or in HfO₂, ZrO₂ or Al₂O₃, and a measured barrier can include trapping or be along a harder direction. The search can miss a lower form or path. A second one, with other random starts and twice the effort, moved 3 of 97 barriers by over 0.1 eV. VASP, on the same structures, came within 0.02 eV of 18 r²SCAN barriers of closed-shell defects in hosts with a gap, on average, and 0.11 at worst.", "doubts": ["Some of these results are doubtful; see the notes after them."], "migration_barrier_eV": {"r2SCAN": 1.69, "HSE06": 1.58}, "r2SCAN_barrier_is_for_travel": "in all three dimensions", "directions": {"about": "These are r²SCAN's as relaxed, and those by extent count from form A. Directions and planes are in the conventional cell, and stand for their equivalents, which together may span more dimensions than one path does. All but the lowest had a lighter search, and so are upper bounds.", "r2SCAN_barriers_by_extent_of_travel_eV": {"in all three dimensions": 1.69}, "if_it_never_rests_on_a_host_site": {"r2SCAN_barrier_eV": 1.65, "from_a_form_whose_r2SCAN_energy_is_eV": 0.04, "which_is": "Zr between the sites. Nearest to the guest are 3 O at 2.01 Å and 3 O at 2.32 to 2.33 Å."}}, "path": {"about": "Structures and energies here are r²SCAN's as relaxed, before the final single points, and energies count from form A. A letter stands for all of a form's copies by symmetry, and a hop may be taken either way. Up to five of the lowest forms are listed, with those on the path. Other atoms than those named may lie well off their sites.", "forms": {"A": {"r2SCAN_energy_eV": 0.0, "is": "Zr 0.5 Å from a site of In, with a displaced In atom 2.8 Å from it. Nearest to the guest are 3 O at 2.00 Å and 3 O at 2.31 Å."}, "B": {"r2SCAN_energy_eV": 0.04, "is": "Zr between the sites. Nearest to the guest are 3 O at 2.01 Å and 3 O at 2.32 to 2.33 Å."}, "C": {"r2SCAN_energy_eV": 0.09, "is": "Zr between the sites, with a displaced In atom 3.1 Å from it. Nearest to the guest are 5 O at 2.03 to 2.17 Å."}, "D": {"r2SCAN_energy_eV": 0.14, "is": "Zr between the sites. Nearest to the guest are 6 O at 2.03 to 2.21 Å."}, "E": {"r2SCAN_energy_eV": 0.48, "is": "Zr 0.7 Å from a site of In, with a displaced In atom 2.9 Å from it. Nearest to the guest are 6 O at 2.03 to 2.19 Å."}, "F": {"r2SCAN_energy_eV": 1.58, "is": "Zr between the sites. Nearest to the guest are 4 O at 1.95 to 2.02 Å and 2 O at 2.39 Å."}}, "hops": [{"hop": 1, "between": ["C", "A"], "largest_moves": "O by 0.7 Å and Zr by 0.7 Å", "r2SCAN_energies_along_it_eV": [0.09, 0.16, 0.28, 0.11, 0.0]}, {"hop": 2, "between": ["F", "C"], "largest_moves": "Zr by 1.7 Å and In by 1.6 Å", "r2SCAN_energies_along_it_eV": [1.58, 1.65, 1.69, 1.49, 0.85, 0.59, 0.34, 0.09], "is_the_highest": true}], "a_sequence_of_hops_that_repeats": [1, 2, 2, 1], "at_the_highest_saddle": "Nearest to the guest are 4 O at 1.95 to 2.01 Å and 1 O at 2.22 Å."}, "r2SCAN_as_relaxed_by_sites_in_the_supercell_eV": {"80": 1.77, "320": 1.69, "80, for the larger cell's form and saddle": 1.78}, "structures": {"about": "The cells are the host's r²SCAN ones. The atoms are those within 4.5 Å of the guest, in Å from it, as r²SCAN relaxed them. The saddle needn't lie beside the lowest form.", "space_group": "Ia-3 (206)", "conventional_cell_ang": [[10.157, 0.0, 0.0], [0.0, 10.157, 0.0], [0.0, 0.0, 10.157]], "supercell_ang": [[-10.157, 10.157, 10.157], [10.157, -10.157, 10.157], [10.157, 10.157, -10.157]], "lowest_form": ["Zr 0.00 0.00 0.00", "O -1.07 -1.16 -1.22", "O 1.22 -1.08 1.16", "O -1.16 1.22 1.07", "O -0.52 1.59 -1.60", "O 1.59 1.60 0.52", "O 1.60 -0.52 -1.59", "In 1.64 1.64 -1.64", "In 0.28 2.54 2.28", "In -2.28 0.28 -2.54", "In 2.54 -2.29 -0.28", "In 2.88 0.32 1.90", "In -1.90 2.88 -0.33", "In 0.33 -1.90 -2.88", "O -0.67 -1.04 3.32", "In -2.31 0.29 2.67", "O -3.32 -0.67 1.04", "In 0.29 -2.67 2.31", "In -2.67 -2.31 -0.29", "O -1.04 -3.32 0.67", "O 1.71 1.30 3.34", "O -3.35 1.71 -1.30", "O 1.30 -3.35 -1.71", "O -0.63 3.99 1.05", "O -1.05 -0.63 -3.99", "O 3.99 -1.05 0.63", "O -1.05 1.72 3.79", "O -3.79 -1.05 -1.73", "O 1.72 -3.79 1.04", "O 3.80 1.28 -1.70", "O 1.70 3.80 -1.29", "O 1.29 1.70 -3.80"], "highest_saddle": ["Zr 0.00 0.00 0.00", "O 1.10 1.45 0.68", "O -1.46 -1.18 0.70", "O -0.91 1.21 -1.33", "O 1.20 -0.92 -1.33", "O 1.33 -1.20 1.30", "O -1.39 -1.47 -2.00", "In -0.31 -2.76 -0.73", "In 2.89 -0.12 0.00", "In -2.84 -0.21 -0.79", "In 0.35 -0.35 2.96", "In 0.08 3.09 -0.39", "In -0.02 -0.16 -3.12", "O -1.15 1.19 3.08", "O -3.61 0.84 0.81", "O -1.27 3.57 1.21", "In 2.31 2.56 2.16", "O 1.69 1.03 3.61", "O -0.99 -3.92 0.75", "O 3.71 0.84 -1.61", "O -1.05 -1.61 3.68", "In -2.23 -2.75 2.21", "O 3.83 1.35 1.21", "In -2.77 2.41 2.15", "O 1.36 1.28 -3.87", "O 1.40 3.58 -1.98", "O 1.09 -3.87 -1.63", "O -3.71 1.31 -1.99", "In -2.19 2.48 -2.94", "O 1.51 4.12 0.83"]}, "notes_on_the_results": {"doubts": ["In r²SCAN a form with the displaced host atom further from the guest, or the host further rearranged, lies up to 0.8 eV below the lowest compact form. It isn't the zero here, so the barrier may be too low by that much, or the defect may break up before it travels.", "The lowest form's or the saddle's largest moves, in the smaller cell and then in HSE06, add up to over 0.8 Å, so HSE06's value is less sure."]}, "warnings_in_any_run_including_those_set_aside": {"cutoff_below_recommended": "The cutoff of 420 eV is below the recommended 500 eV.", "changed_orbitals": "An atom's p, d or f electrons moved to other orbitals or atoms between two SCF runs.", "lost_moment": "An atom or the cell lost its initial magnetic moment.", "neb_end_point": "The first end point is at least 0.085 eV higher than another geometry on the same side of the energy maximum, so the barrier from this end point is underestimated.", "no_starting_moments": "The calculation may have missed a lower-energy magnetic state."}, "run_times": ["a first look at one charge, with several r²SCAN relaxations side by side, in our DFT code (81 atoms): 221 s on 16 vCPUs (AMD EPYC).", "a stretch of the search, which is many r²SCAN relaxations and elastic bands, in our DFT code, 2 runs (81 atoms): 4,723 to 6,385 s each on 16 vCPUs (AMD EPYC, Intel Xeon).", "r²SCAN single point, in our DFT code, 2 runs (81 atoms): 14 to 18 s each on 16 vCPUs (AMD EPYC).", "a stretch of the search, which is many r²SCAN relaxations and elastic bands, in our DFT code, 6 runs (321 atoms): 2,142 to 6,666 s each on 32 vCPUs (AMD EPYC).", "r²SCAN single point, at the higher cutoff and on the finer mesh, in our DFT code, 7 runs (321 atoms): 499 to 634 s each on 16 vCPUs (AMD EPYC).", "relaxations in r²SCAN and then in HSE06, in our DFT code, 3 runs (81 atoms): 72 to 82 s each on 16 vCPUs (AMD EPYC).", "elastic bands in r²SCAN and then in HSE06, with their ends' relaxations, in our DFT code, 4 runs (81 atoms): 284 to 575 s each on 16 vCPUs (AMD EPYC).", "HSE06 single point, in our DFT code (81 atoms): 59 s on 16 vCPUs (AMD EPYC).", "r²SCAN single points that test a closed shell against spin-polarised states, in our DFT code (321 atoms): 595 s on 32 vCPUs (AMD EPYC).", "r²SCAN single points that test a closed shell against spin-polarised states, in our DFT code (81 atoms): 50 s on 16 vCPUs (AMD EPYC).", "r²SCAN and HSE06 single points that test a closed shell against spin-polarised states, in our DFT code (81 atoms): 215 s on 16 vCPUs (AMD EPYC)."]}